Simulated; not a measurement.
{"formula": "AgInSe2", "space_group": "I-42d", "property": "point defect", "of": {"defect": "interstitial H"}, "method": {"name": "DD-RSH-CAM supercell at one k-point, with the atoms held where r²SCAN+rVV10 left them after a search in PBEsol, and corrected for its size", "program": "VASP 6.6.1, with our DFT code for the band gap and the permittivities, and pydefect 0.10.1 for the correction", "known_error": "Hydrogen's levels were 0.13 eV from measured ones on average in eight semiconductors."}, "notes": ["Those differ slightly, which adds to the error of any difference between the runs, and can by itself fail a check.", "VASP then ran DD-RSH-CAM on four of the defect's structures and on the perfect cell, with the atoms held. Those are the states that were stable in r²SCAN or might become so, and the hybrid hasn't tested any other charge. The valence-band top is the perfect cell's highest level, moved by r²SCAN's step from its k-point to the true top, and the gap of 1.3 eV is DD-RSH-CAM's by our DFT code. DD-RSH-CAM's share of exact exchange falls from 100% at short range to 12% at long range, which is the inverse of the crystal's electronic permittivity, and is half way between at 0.4 Å.", "Only its likeliest places were calculated, so a lower one may have been missed. Only the nearest neighbours are listed, so longer bonds may be left out.", "A shallow level's depth isn't the hybrid's own, since the model takes its mass and permittivity from the study in r²SCAN.", "The remaining notes are on the crystal's structure and ground state.", "r²SCAN+rVV10 puts Cu's and Ag's filled d levels too high, so such a compound's gap is typically 0.6 to 1.1 eV too narrow, and can close."], "caution": "Some of these results are doubtful; see the notes after them.", "structure": {"cell": {"a": 6.117, "c": 11.803}, "sites": [["Ag", "4a", 0, 0, 0], ["In", "4b", 0, 0, 0.5], ["Se", "8d", 0.2555, 0.25, 0.125]], "relaxed_in": "r²SCAN+rVV10", "starting_structure": "a measured one from the Crystallography Open Database"}, "values": {"host_band_gap_eV": 1.3, "stable_charges": [1, 0], "transition_levels": [{"charges": "+1/0", "above_valence_band_eV": 1.29, "below_conduction_band_eV": 0.01, "kind": "shallow donor"}]}, "ground_state": {"method": "r²SCAN+rVV10", "program": "our DFT code", "energy_above_hull_meV_per_atom": 0, "magnetic_order": "none"}, "notes_on_the_results": {"notes": ["Charges from +1 to −1 were calculated, in a supercell of 48 atoms whose images lie 11.3 Å apart. There, at one mean-value k-point, away from Γ, VASP relaxed ten defect structures with PBEsol, and then, with r²SCAN+rVV10, the best at each charge that the defect held. A relaxation stops, often at its first step in the second functional, once it is predicted to gain under 4 meV more in the first or 8 meV in the second, and that gain is counted. One that runs out of steps may have up to 50 meV left. The size correction (after Kumagai and Oba) uses a static permittivity of 10.5 to 11.1 by axis, from our DFT code's perturbation theory with r²SCAN. That functional gives this crystal a direct gap of only 0.41 eV, so the permittivity is a rough one, from a coarse k-mesh that avoids the points of high symmetry.", "As the Fermi level rises through the gap, the defect's charge goes from +1 to 0. (+1/0) is shallow: no deeper state of its electron was found, and a hydrogen-like model with a calculated band mass of 0.09 free-electron masses binds it by roughly 0.011 eV. No negative state was found to be stable in the gap (though the crossing (+1/−1) lies only 0.23 eV inside the conduction band).", "Counting from the valence-band top, the study from r²SCAN+rVV10's energies, in HSE06's gap of 0.9 eV, has (+1/0) shallow, about 0.011 eV from the conduction-band bottom by a hydrogen-like model.", "At a charge of +1, it has 1 Se at 1.52 Å.", "These further numbers aren't settled. Another state at a charge of 0 isn't counted, since some of the charge is in a band. If it is counted, then by DD-RSH-CAM's own states, at +1, 0 and −1, (+1/0) lies 0.78 eV inside the conduction band. The energy of so spread an electron depends on the cell. At its one k-point, the perfect crystal's lowest empty level lies 1.07 eV above the conduction-band bottom, and the electron gains up to 0.20 eV by exchange with itself."]}, "run_times": {"this_property": ["Our DFT code, r²SCAN DFPT permittivity and Born charges with their ground state (8 atoms, 200 k-points, further k-points of its own for the field's response): 52 s on 16 vCPUs (AMD EPYC).", "Our DFT code, RPA@r²SCAN dielectric matrix at one q-point with its ground state (8 atoms, 4 k-points, 921 empty bands, 150 eV screening cutoff): 22 s on 16 vCPUs (AMD EPYC).", "Our DFT code, DD-RSH-CAM single point (8 atoms, 75 k-points): 71 s on 16 vCPUs (AMD EPYC).", "Our DFT code, r²SCAN single point, 2 runs (8 atoms): 8 s (75 k-points) and 14 s (200 k-points) on 4 vCPUs.", "Our DFT code, r²SCAN single point with band energies, 3 runs (8 atoms, 5×5×5 k-mesh): from 10 s (bands at 3 k-points) to 20 s (bands at 70 k-points) on 4 vCPUs (AMD EPYC), summing to 40 s.", "Our DFT code, HSE06 single point, 2 runs (8 atoms, 75 k-points): 35 to 37 s each on 16 vCPUs (AMD EPYC).", "Our DFT code, r²SCAN DFPT permittivity and Born charges with their ground state (8 atoms, 75 k-points): 2.3 min on 16 vCPUs (AMD EPYC).", "Our DFT code, r²SCAN DFPT Γ-point phonons with their ground state (8 atoms, 75 k-points): 11 min on 16 vCPUs (AMD EPYC).", "pydefect, finite-size charge corrections, 12 runs: 2 to 3 s each on 4 vCPUs (AMD EPYC), summing to 28 s.", "Its runs, timed or not, include those on the perfect crystal, and the semilocal search for the defect's structures."]}}